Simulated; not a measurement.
{"formula": "TaCo3", "space_group": "Pm-3m", "property": "surface energy and work function", "of": {"face": "(1 1 1)", "termination": "TaCo3, with TaCo3 at 2.09 Å beneath it as cut"}, "method": {"name": "r²SCAN on a slab", "program": "dft", "known_error": "In our r²SCAN tests on four faces of Fe and Ni, work functions were 0.25 to 1.0 eV too low, and Fe's mean surface energy matched measurement; other magnets' are untested."}, "notes": ["The slab was started in the crystal's magnetic order, and no other was tried at the face.", "The surface stress is rough: in our test on one face of a metal, it went from 0.8 to 1.9 N/m with the mesh and the thickness.", "The moments are sizes, for each element's outermost atoms, however deep those lie. Each is within a sphere whose radius is about 0.4 of its atom's shortest bond, so a change in that bond at the face changes the value by that alone.", "The cut breaks 26.5 Co–Co (2.56 Å) and 26.5 Ta–Co (2.56 Å) bonds per nm², for the two new faces together.", "The slab is bare and stoichiometric. A learned potential (PET-OMat) chose its cut and starting positions, from which r²SCAN relaxed it. A reconstruction may have been missed, and no other thickness was tried.", "The values leave out spin–orbit coupling.", "The remaining notes are on the crystal's structure and ground state.", "A real form can lie above another if it is made at high pressure or temperature. DFT can also misrank two forms, as r²SCAN puts rutile above anatase, and hcp Co above bcc.", "r²SCAN puts the magnetic metals Cr, Fe and Co too low in energy beside many of their compounds, so one that has been made can seem unstable, most of all where that element is among its competing phases.", "r²SCAN can give a metal moments that are too large, or that the real one lacks, and can choose the wrong order."], "caution": "The crystal's structure or ground state is in some doubt; see the notes after the results.", "values": {"surface_energy_J_per_m2": 2.6, "work_function_eV": 4.96, "tensile_surface_stress_averaged_over_directions_N_per_m": 2.3, "outer_atoms_move_out_from_slab_middle_A": {"Ta": -0.06, "Co": -0.03}, "moment_within_spheres_of_topmost_atoms_μB": {"Co": 1.42}, "their_moment_within_spheres_in_the_crystal_μB": {"Co": 0.84}}, "structure": {"cell": {"a": 3.619}, "sites": [["Ta", "1a", 0, 0, 0], ["Co", "3c", 0, 0.5, 0.5]], "relaxed_in": "r²SCAN", "starting_structure": "a measured one from the Crystallography Open Database", "slab": {"atoms": 20, "thickness_A": 10.4, "surface_cell": {"a": 5.12, "b": 5.12, "gamma": 60.0}}}, "ground_state": {"method": "r²SCAN", "program": "dft", "energy_above_hull_meV_per_atom": 28, "magnetic_order": "ferromagnetic"}, "notes_on_the_results": {"notes": ["The remaining notes are on the crystal's structure and ground state.", "Another structure of this formula, a measured one (COD 1538487) in space group R-3m, lies 7 meV per atom below the crystal."]}, "run_times": {"this_property": ["The learned potential PET-OMat, first guess at the structure, which DFT may not use (4 atoms): 10 s on 4 vCPUs (AMD EPYC).", "The learned potential PET-OMat, screening and relaxations of candidate slabs, 3 runs (at most 96 atoms): from 22 s (1 face) to 77 s (8 faces) on 16 vCPUs (AMD EPYC), summing to 2.1 min.", "r²SCAN relaxation in a fixed cell, 4 runs (spin-polarised, cell with vacuum): from 21 s (20 atoms, 64 k-points, 6 steps) to 97 s (32 atoms, 40 k-points, 7 steps) on 16 vCPUs (AMD EPYC), summing to 3.0 min.", "r²SCAN single point, 5 runs (spin-polarised): from 16 s (20 atoms, 121 k-points, cell with vacuum) to 2.0 min (32 atoms, 88 k-points, cell with vacuum) on 16 vCPUs (AMD EPYC), summing to 3.8 min.", "r²SCAN single point, 3 runs (4 atoms, spin-polarised): from 17 s (4,050 k-points) to 48 s (4,290 k-points) on 4 vCPUs (AMD EPYC), summing to 1.8 min.", "Together these used 2.5 vCPU-hours.", "These runs were for 4 cuts of its faces together."]}}